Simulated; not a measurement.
{"formula": "ZnSnAs2", "space_group": "I-42d", "property": "relaxed structure and ground state", "method": {"name": "LAK", "program": "VASP 6.6.1", "in_general": "The crystal is relaxed with density functional theory in VASP, a plane-wave PAW code, using LAK, a meta-GGA functional, with spin. DFT starts from a learned potential's guess (PET-MAD or PET-OMat) where that lies near the starting structure, and from the starting structure too where the guess goes far. A few collinear magnetic orders are tried wherever a moment survives, and the relaxation keeps the starting symmetry unless such an order lowers it. All this is at 0 K, for perfectly ordered crystals, without zero-point energy, spin–orbit coupling, a Hubbard U or long-range dispersion forces. VASP gives the energies, forces and stresses, and our own optimiser moves the atoms and the cell, with the stress corrected for the finite cutoff."}, "values": {"volume_Å3_per_atom": 26.75, "density_g_per_cm3": 5.18, "formation_energy_eV_per_atom": -0.274, "band_gap_eV": 0.43, "least_direct_gap_eV": 0.43, "magnetic_order": "none"}, "structure": {"cell": {"a": 5.977, "c": 11.984}, "sites": [["Zn", "4a", 0, 0, 0], ["Sn", "4b", 0, 0, 0.5], ["As", "8d", 0.2289, 0.25, 0.125]], "relaxed_in": "LAK", "starting_structure": "a measured one from the Crystallography Open Database", "before_relaxation": {"space_group": "I-42d", "cell": {"a": 5.851, "c": 11.702}, "sites": [["Zn", "4a", 0, 0, 0], ["Sn", "4b", 0, 0, 0.5], ["As", "8d", 0.237, 0.25, 0.125]]}}, "measured": ["Measured at an unlisted temperature: a = 5.851 Å and c = 11.702 Å (Pfister, Acta Crystallographica 16, 153, 1963; COD 2310651). The relaxed volume is 6.9% larger. In the measured cell, the relaxed fractional coordinates put every atom within 0.05 Å of its measured place."], "notes_on_the_results": {"notes": ["Relaxed ZnSnAs₂: space group I-42d, 8 atoms in the primitive cell, 26.75 Å³ per atom, 5.18 g/cm³", "Neighbours: Zn has 4 As at 2.52 Å [ZnAs₄ tetrahedron]. Sn has 4 As at 2.66 Å [SnAs₄ tetrahedron]. As has 2 Zn at 2.52 Å and 2 Sn at 2.66 Å.", "Formation energy: −0.274 eV per atom, from hcp Zn (space group P6_3/mmc), grey Sn (space group Fd-3m) and grey As (space group R-3m).", "Magnetism: no moments survive from a start with parallel spins.", "Band gap (LAK): 0.43 eV, direct, at Γ."]}, "run_times": {"this_calculation": ["VASP, LAK single point, 3 runs (8 atoms): from 4.6 min (32 k-points, spin-polarised, light settings) to 5.7 min (128 k-points) on 4 vCPUs (AMD EPYC), summing to 15 min.", "The learned potential PET-OMat, finite-difference Hessian to precondition DFT's relaxation (8 atoms): 13 s on 4 vCPUs (AMD EPYC).", "VASP, LAK relaxation (8 atoms, 75 k-points, 5 steps): 3.9 min on 16 vCPUs (AMD EPYC).", "VASP, LAK single point with band energies (8 atoms, 5×5×5 k-mesh, bands at 73 k-points): 5.0 min on 16 vCPUs (AMD EPYC).", "Together these used 3.4 vCPU-hours."]}}